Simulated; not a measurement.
{"formula": "Y2AgAu4Al3", "space_group": "P-4m2", "property": "relaxed structure and formation energy", "method": {"name": "r²SCAN", "program": "our DFT code", "known_error": "On alloys and other crystals with few anions or none in our tests, it missed measured formation enthalpies by 0.05 eV per atom and volumes by 1.5% on average. Its competing phases and elements may have used any of our builds. Put on one zero, their energies agreed within 0.13 meV per atom in nine of ten, but about one magnetic run in fifty ended in another state."}, "notes": ["A learned potential took the relaxation's first steps, and DFT finished it. No distortion of lower symmetry was looked for, except any that an order of spins or orbitals brings, so the crystal may be unstable against one.", "The values with spin–orbit coupling rest on a further run, with no atom moved. All the others leave it out. In our tests on six compounds, our DFT code and VASP differed by 0.01 eV per atom on average in the coupling's effect on the formation energy.", "The hull is built from a list of measured and predicted phases of these elements, in the same method. Most of those were relaxed by a learned potential and then loosely by DFT, which in a few left the potential's cell as it was.", "In our tests the cohesive energies of 22 transition metals missed by 0.4 eV per atom on average, and a compound carries its elements' errors in proportion.", "The states at the Fermi level are averaged over about 0.1 eV.", "A label such as Au1 counts that element's sites, in the structure's order.", "The formation energy is relative to hcp Y (ferromagnetic in r²SCAN, unlike the real metal; the moments lower that metal by about 40 meV per Y atom), fcc Ag, fcc Au and fcc Al.", "Our list of phases has no other structure of this formula, so none was compared."], "caution": "Some of these results are doubtful; see the notes after them.", "values": {"formation_energy_eV_per_atom": -0.641, "energy_above_hull_meV_per_atom": 87, "cohesive_energy_eV_per_atom": 4.2, "band_gap_eV": 0.0, "states_at_fermi_level_per_eV_per_atom": 0.57, "unenhanced_sommerfeld_coefficient_mJ_per_K2_per_mol_of_atoms": 1.33, "density_g_per_cm3": 9.61, "volume_Å3_per_atom": 19.95, "magnetic_order": "none", "formation_energy_with_spin_orbit_eV_per_atom": -0.669, "band_gap_with_spin_orbit_eV": 0.0, "states_at_fermi_level_with_spin_orbit_per_eV_per_atom": 0.55, "dimensions_of_bonding": 3, "is_polar": false, "nearest_neighbours_Å": {"Au–Al": 2.43, "Ag–Au": 2.69, "Y–Au": 3.22}, "neighbours": {"Y": "8 Au (4 at 3.22 and 4 at 3.44 Å), 6 Al (4 at 3.30 and 2 at 3.49 Å) and 2 Ag at 3.49 Å", "Ag": "4 Au at 2.69 Å, 4 Al at 3.02 Å and 4 Y at 3.49 Å [distorted cuboctahedron]", "Au1 and Au2": "4 Al at 2.55 Å, 4 Au at 3.02 Å and 4 Y at 3.44 Å [distorted cuboctahedron]", "Au3": "3 Al (1 at 2.43 and 2 at 2.69 Å), 2 Ag at 2.69 Å and 4 Y at 3.22 Å", "Al1": "4 Au at 2.69 Å, 4 Ag at 3.02 Å and 4 Y at 3.49 Å [distorted cuboctahedron]", "Al2": "5 Au (1 at 2.43 and 4 at 2.55 Å) and 4 Y at 3.30 Å"}, "lowest_mixture_of_other_formulas": [{"formula": "YAu2Al2", "space_group": "P4/nmm", "share_of_atoms": 0.75, "formation_energy_eV_per_atom": -0.786, "structure_is_by_analogy": true}, {"formula": "YAu2", "space_group": "I4/mmm", "share_of_atoms": 0.15, "formation_energy_eV_per_atom": -0.919, "structure_is_from": "the Materials Project"}, {"formula": "Ag", "share_of_atoms": 0.1}], "energy_above_that_mixture_meV_per_atom": 87}, "structure": {"cell": {"a": 4.278, "c": 10.9}, "sites": [["Y", "2g", 0, 0.5, 0.2524], ["Ag", "1a", 0, 0, 0], ["Au", "1c", 0.5, 0.5, 0.5], ["Au", "1d", 0, 0, 0.5], ["Au", "2g", 0, 0.5, 0.8501], ["Al", "1b", 0.5, 0.5, 0], ["Al", "2g", 0, 0.5, 0.6269]], "relaxed_in": "r²SCAN", "before_relaxation": {"source": "a calculated one from the Alexandria database", "space_group": "P-4m2", "cell": {"a": 4.244, "c": 11.304}, "sites": [["Y", "2g", 0, 0.5, 0.2539], ["Ag", "1a", 0, 0, 0], ["Au", "1c", 0.5, 0.5, 0.5], ["Au", "1d", 0, 0, 0.5], ["Au", "2g", 0, 0.5, 0.845], ["Al", "1b", 0.5, 0.5, 0], ["Al", "2g", 0, 0.5, 0.6278]]}}, "notes_on_the_results": {"notes": ["In a separate calculation of its elastic constants at 0 K, a strain lowered the structure's energy, so it came out mechanically unstable. These values are for it undistorted.", "No lower state came from starting with parallel or opposed spins."]}, "run_times": {"relaxation_and_ground_state": ["The learned potential PET-MAD, first guess at the structure, which DFT may not use (10 atoms): 11 s on 4 vCPUs (Intel Xeon).", "Our DFT code, r²SCAN single point, 8 runs (10 atoms): from 8 s (196 k-points, light settings) to 27 s (196 k-points, spin-polarised, light settings) on 4 vCPUs (AMD EPYC), summing to 2.5 min.", "Our DFT code, r²SCAN single point, 4 runs (20 atoms, spin-polarised, light settings): from 14 s (98 k-points) to 27 s (108 k-points) on 16 vCPUs (AMD EPYC), summing to 80 s.", "Our DFT code, r²SCAN relaxation, 2 runs (10 atoms, 6 steps): 12 s (196 k-points) and 19 s (432 k-points) on 16 vCPUs (AMD EPYC).", "Our DFT code, r²SCAN single point with band energies (10 atoms, 256 k-points, bands at 121 k-points): 12 s on 16 vCPUs (AMD EPYC).", "Our DFT code, r²SCAN single point with density of states (10 atoms, 147 k-points, 1,176-point k-mesh for the density of states): 10 s on 16 vCPUs (AMD EPYC).", "Our DFT code, r²SCAN+SOC single point with density of states (10 atoms, 147 k-points, 1,176-point k-mesh for the density of states): 28 s on 16 vCPUs (AMD EPYC).", "Together these used 53 vCPU-minutes."]}}